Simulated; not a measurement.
{"formula": "Zr2CoAs", "space_group": "Amm2", "property": "electric field gradients and quadrupole couplings", "method": {"name": "r²SCAN", "program": "dft", "known_error": "In our tests on 74 crystals, none a known magnet or with a U, 83 quadrupole couplings lay typically 10% from the measured ones, but small ones can be far off, and in four salts with nearly degenerate d orbitals Fe's Mössbauer splittings were mostly 1.6 to 3 times too large."}, "notes": ["The gradients are for atoms at rest. Vzz is the tensor's principal value of largest size. A coupling is the size of eQVzz/h, for the isotope's tabulated quadrupole moment Q (Stone, IAEA, INDC(NDS)-0833, 2021). A site's number counts its element's sites in the structure's order.", "The gradients are those of the magnetic state, whose order, uneven filling of the orbitals or slight distortion can give a site a gradient or an asymmetry that the structure's symmetry forbids. Where it makes a site's atoms differ, the largest is given. An NQR line leaves out the hyperfine field of that order, which would split it.", "The remaining notes are on the crystal's structure and ground state.", "r²SCAN puts the magnetic metals Cr, Fe and Co too low in energy beside many of their compounds, so one that has been made can seem unstable, most of all where that element is among its competing phases.", "r²SCAN can give a metal moments that are too large, or that the real one lacks, and can choose the wrong order."], "caution": "Some of these results are doubtful; see the notes after them.", "structure": {"cell": {"a": 3.804, "b": 3.721, "c": 10.063}, "sites": [["Zr", "2a", 0, 0, 0], ["Zr", "2b", 0.5, 0, 0.2891], ["Co", "2a", 0, 0, 0.7361], ["As", "2b", 0.5, 0, 0.5737]], "relaxed_in": "r²SCAN", "starting_structure": "a calculated one from the Alexandria database"}, "values": {"sites": {"Zr1": {"Vzz_1e21_V_per_m2": -9.3, "asymmetry": 0.15, "isotope": "91Zr", "quadrupole_coupling_size_MHz": 39.6, "highest_NQR_line_MHz": 11.8}, "Zr2": {"Vzz_1e21_V_per_m2": 7.61, "asymmetry": 0.63, "isotope": "91Zr", "quadrupole_coupling_size_MHz": 32.4, "highest_NQR_line_MHz": 9.11}, "Co": {"Vzz_1e21_V_per_m2": -1.59, "asymmetry": 0.61, "isotope": "59Co", "quadrupole_coupling_size_MHz": 16.1, "highest_NQR_line_MHz": 3.32}, "As": {"Vzz_1e21_V_per_m2": -3.0, "asymmetry": 0.65, "Vzz_axis": "along b", "isotope": "75As", "quadrupole_coupling_size_MHz": 22.6, "highest_NQR_line_MHz": 12.0}}}, "ground_state": {"method": "r²SCAN", "program": "dft", "energy_above_hull_meV_per_atom": 39, "magnetic_order": "antiferromagnetic"}, "notes_on_the_results": {"notes": ["By Löwdin's projections, As's p orbital along the axis of Vzz holds 1.32 electrons, and the two across it 1.32 each on average. These counts move charge from anions to cations, so they compare only between sites with like neighbours, and to about 0.03 electron. In our tests an imbalance of under 0.2 electron followed the gradient poorly.", "At Zr1, Zr2 and Co, a coarser mesh of k-points may change the gradient by up to a quarter, or by 0.04 × 10²¹ V/m² where it is small.", "The remaining notes are on the crystal's structure and ground state.", "Another structure of this formula, one built by analogy with a form of Zr₂CoP, in space group P2_1/m, lies 17 meV per atom below the crystal.", "In its magnetic order, a distortion strains the crystal by up to 0.2%, which is averaged out in the structure that is given."]}, "run_times": {"this_property": ["r²SCAN single point with electric field gradients, 2 runs (8 atoms, spin-polarised): 98 s (1,400 k-points) and 2.6 min (2,816 k-points) on 16 vCPUs (AMD EPYC).", "r²SCAN single point (8 atoms, 640 k-points, spin-polarised): 65 s on 16 vCPUs (AMD EPYC).", "Together these used 85 vCPU-minutes."]}}